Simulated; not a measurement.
{"formula": "Y3Rh2Al9", "space_group": "Immm", "property": "relaxed structure and formation energy", "method": {"name": "r²SCAN", "program": "dft", "known_error": "On alloys and other crystals with few anions or none in our tests, it missed measured formation enthalpies by 0.05 eV per atom and volumes by 1.5% on average. Its competing phases and elements may have used any of our builds. Put on one zero, their energies agreed within 0.13 meV per atom in nine of ten, but about one magnetic run in fifty ended in another state."}, "notes": ["A learned potential took the relaxation's first steps, and DFT finished it. No distortion of lower symmetry was looked for, except any that an order of spins or orbitals brings, so the crystal may be unstable against one.", "The hull is built from a list of measured and predicted phases of these elements, in the same method. Most of those were relaxed by a learned potential and then loosely by DFT, which in a few left the potential's cell as it was.", "In our tests the cohesive energies of 22 transition metals missed by 0.4 eV per atom on average, and a compound carries its elements' errors in proportion.", "The states at the Fermi level are averaged over about 0.1 eV.", "A label such as Y1 counts that element's sites, in the structure's order.", "The formation energy is relative to hcp Y (ferromagnetic in r²SCAN, unlike the real metal; the moments lower that metal by about 40 meV per Y atom), fcc Rh and fcc Al.", "Our list of phases has no other structure of this formula, so none was compared."], "values": {"formation_energy_eV_per_atom": -0.719, "energy_above_hull_meV_per_atom": 68, "cohesive_energy_eV_per_atom": 4.69, "band_gap_eV": 0.0, "states_at_fermi_level_per_eV_per_atom": 0.28, "unenhanced_sommerfeld_coefficient_mJ_per_K2_per_mol_of_atoms": 0.67, "density_g_per_cm3": 4.65, "volume_Å3_per_atom": 18.23, "magnetic_order": "none", "dimensions_of_bonding": 3, "is_polar": false, "nearest_neighbours_Å": {"Rh–Al": 2.55, "Al–Al": 2.57, "Y–Rh": 3.05, "Y–Al": 3.11}, "neighbours": {"Y1": "12 Al (8 at 3.13 and 4 at 3.16 Å) and 2 Y at 3.65 Å", "Y2": "2 Rh at 3.05 Å, 14 Al at 3.11 to 3.54 Å and 1 Y at 3.65 Å", "Rh": "8 Al (2 at 2.55, 4 at 2.70 and 2 at 2.75 Å) and 2 Y at 3.05 Å", "Al1": "4 Al at 2.62 Å, 4 Rh at 2.75 Å and 4 Y at 3.31 Å", "Al2": "4 Al (2 at 2.57, 1 at 2.62 and 1 at 2.83 Å), 2 Rh at 2.70 Å and 4 Y (2 at 3.14, 1 at 3.16 and 1 at 3.42 Å) [1 more Al at 3.18 Å]", "Al3": "1 Rh at 2.55 Å, 4 Al (2 at 2.57, 1 at 2.68 and 1 at 2.83 Å) and 5 Y (2 at 3.11, 2 at 3.13 and 1 at 3.54 Å)"}, "shortest_distances_of_other_pairs_Å": {"Rh–Rh": 3.43}, "lowest_mixture_of_other_formulas": [{"formula": "Y2Rh3Al9", "space_group": "Cmcm", "share_of_atoms": 0.625, "formation_energy_eV_per_atom": -0.894, "structure_is_from": "the Materials Project"}, {"formula": "YAl2", "space_group": "Fd-3m", "share_of_atoms": 0.321, "formation_energy_eV_per_atom": -0.581, "structure_is_from": "the Materials Project"}, {"formula": "Y2RhAl3", "space_group": "P6_3/mmc", "share_of_atoms": 0.054, "formation_energy_eV_per_atom": -0.781, "structure_is_from": "Alexandria"}], "energy_above_that_mixture_meV_per_atom": 68}, "structure": {"cell": {"a": 4.297, "b": 9.633, "c": 12.334}, "sites": [["Y", "2a", 0, 0, 0], ["Y", "4i", 0, 0, 0.2959], ["Rh", "4h", 0, 0.1781, 0.5], ["Al", "2d", 0.5, 0, 0.5], ["Al", "8l", 0, 0.2834, 0.1289], ["Al", "8l", 0, 0.361, 0.3501]], "relaxed_in": "r²SCAN", "before_relaxation": {"source": "a calculated one from the Alexandria database", "space_group": "Immm", "cell": {"a": 4.309, "b": 9.698, "c": 12.375}, "sites": [["Y", "2a", 0, 0, 0], ["Y", "4i", 0, 0, 0.296], ["Rh", "4h", 0, 0.1788, 0.5], ["Al", "2d", 0.5, 0, 0.5], ["Al", "8l", 0, 0.2836, 0.1297], ["Al", "8l", 0, 0.3617, 0.3495]]}}, "notes_on_the_results": {"notes": ["No lower state came from starting with parallel or opposed spins.", "Its electrons could fill whole bands, but these overlap the next by at least 0.87 eV."]}, "run_times": {"relaxation_and_ground_state": ["The learned potential PET-MAD, first guess at the structure, which DFT may not use (14 atoms): 17 s on 4 vCPUs (Intel Xeon).", "r²SCAN single point, 4 runs (14 atoms): from 10 s (135 k-points, light settings) to 11 s (40 k-points, spin-polarised) on 4 vCPUs (AMD EPYC), summing to 41 s.", "r²SCAN single point, 9 runs: from 6 s (14 atoms, 135 k-points, spin-polarised, light settings) to 23 s (28 atoms, 96 k-points, spin-polarised, light settings) on 16 vCPUs (AMD EPYC), summing to 2.0 min.", "r²SCAN relaxation (14 atoms, 160 k-points, 5 steps): 14 s on 16 vCPUs (Intel Xeon).", "r²SCAN single point with band energies (14 atoms, 192 k-points, bands at 166 k-points): 11 s on 16 vCPUs (AMD EPYC).", "Together these used 42 vCPU-minutes."]}}